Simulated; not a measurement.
{"formula": "K4BiPu3S8", "space_group": "R-3m", "property": "orbital make-up of the electronic states", "method": {"name": "r²SCAN+rVV10, with Löwdin's projections of the states", "program": "our DFT code", "known_error": "In our tests on 61 crystals, our DFT code and VASP agreed within 0.05 eV on a centre and 1 point on a share nine times in ten, but another choice of orbitals often changes a share by 10 to 60% of itself, and typically moves a centre by 0.1 eV, or by 0.3 for an early metal's d and 0.7 for a metal's p."}, "notes": ["Our DFT code projects the states on free atoms' orbitals, made orthogonal by Löwdin's method, and our own script averages over energy, so counts and shares are approximate.", "A shell's centre is the mean energy of the middle 80% of its filled states, over all its element's atoms, and its marks are the means around their 10% and 90% points. Its count includes its share of the bonds, so a formally empty shell has one too.", "Energies are from the valence-band top, and states are counted down to −12 eV, or −17 for K 3p, Bi 6s, Bi 6p, Pu 6d and S 3p. A shell may have gaps between its marks, so its centre is a mean and needn't be a level. Weight in a distant band can pull a mark far out, and the centre too.", "In reality the 5f states of Pu are much changed by spin–orbit coupling and by correlation, which are left out, so their figures are only a rough guide.", "The shares of the highest filled and the lowest empty state are means over any states that are degenerate with them. Those within 0.3 eV can differ, since a flatter band nearby can outweigh that state.", "The rest of the states lies in shells that aren't named, such as most elements' outer s, or in no orbital, as between the atoms. Most metals' empty p shells aren't projected on, so their neighbours' counts and shares take in part of that weight.", "The d shell of Pu is wide enough to take in part of the neighbours' states, so its weight in the filled states can be too high.", "These states are calculated without spin–orbit coupling, which would split Bi 6p.", "The remaining notes are on the crystal's structure and ground state.", "A partly filled 5f shell has several states in r²SCAN, and a calculation can end in one that is up to 0.1 eV per atom above the lowest, with another gap and another ranking of the magnetic orders.", "r²SCAN puts the filled 5f levels of plutonium too high and the empty ones too low, so the real gap may be much wider than r²SCAN's.", "With spin–orbit coupling a gap in r²SCAN+rVV10 is usually too narrow, so it needn't be nearer the real one than the gap without.", "r²SCAN+rVV10 can choose the wrong magnetic order, or give one to a crystal that really has none."], "caution": "The crystal's structure or ground state is in some doubt; see the notes after the results.", "values": {"filled_shells": {"K 3p": {"electrons_per_atom": 6.0, "centre_eV": -14.13, "lower_mark_eV": -14.3, "upper_mark_eV": -13.8}, "Bi 6s": {"electrons_per_atom": 1.9, "centre_eV": -10.44, "lower_mark_eV": -13.7, "upper_mark_eV": -2.7}, "Bi 6p": {"electrons_per_atom": 2.1, "centre_eV": null, "lower_mark_eV": null, "upper_mark_eV": -3.5}, "Pu 6d": {"electrons_per_atom": 2.0, "centre_eV": null, "lower_mark_eV": null, "upper_mark_eV": -2.3}, "Pu 5f": {"electrons_per_atom": 5.3, "centre_eV": -0.6, "lower_mark_eV": -2.1, "upper_mark_eV": -0.1}, "S 3p": {"electrons_per_atom": 4.8, "centre_eV": -2.81, "lower_mark_eV": -4.1, "upper_mark_eV": -1.9}}, "shares_within_0.3_eV_of_the_valence_band_top_percent": {"Pu 5f": 93, "S 3p": 5, "Pu 6d": 1, "the rest": 1}, "shares_within_0.3_eV_of_the_conduction_band_bottom_percent": {"Pu 5f": 86, "S 3p": 7, "Pu 6d": 4, "the rest": 3}, "shares_of_the_highest_filled_state_percent": {"Pu 5f": 99, "S 3p": 1}, "shares_of_the_lowest_empty_state_percent": {"Pu 5f": 87, "Pu 6d": 6, "S 3p": 3, "the rest": 3}, "other_spins_edge_below_the_valence_band_top_eV": 1.42, "other_spins_edge_above_the_conduction_band_bottom_eV": 0.65, "top_and_bottom_have_opposite_spins": false}, "structure": {"cell": {"a": 8.268, "c": 21.718}, "sites": [["K", "3a", 0, 0, 0], ["K", "9e", 0.5, 0, 0], ["Bi", "3b", 0, 0, 0.5], ["Pu", "9d", 0.5, 0, 0.5], ["S", "6c", 0, 0, 0.2354], ["S", "18h", 0.1651, 0.8349, 0.0972]], "relaxed_in": "r²SCAN+rVV10", "starting_structure": "a calculated one from the Alexandria database"}, "ground_state": {"method": "r²SCAN+rVV10", "program": "our DFT code", "energy_above_hull_meV_per_atom": 0, "magnetic_order": "ferromagnetic", "kind_of_order_is_decided_in_this_method": false}, "notes_on_the_results": {"notes": ["Part of Bi 6p lies far down, among the s bands, which pull its lower mark down to −11.6 eV, and can pull its centre too, which comes out at −4.89 eV, so neither is given as a value.", "Part of Pu 6d lies far down, among the s bands, which pull its lower mark down to −12.8 eV, and can pull its centre too, which comes out at −5.10 eV, so neither is given as a value.", "The highest energy at which K 3p holds most of the states is −13.97 eV, and the next band begins 0.05 eV above that.", "The remaining notes are on the crystal's structure and ground state.", "The ground state's moments on plutonium are the spins alone, without the orbital moments that spin–orbit coupling brings. The real moments on plutonium, and their order, may be quite different, or they may vanish.", "The magnetic order is undecided, since the lowest states are too close to rank with confidence."]}, "run_times": {"this_property": ["Our DFT code, r²SCAN+rVV10 single point with density of states (16 atoms, 5×5×5 k-mesh, 8×8×8 k-mesh for the density of states, spin-polarised): 48 s on 16 vCPUs (AMD EPYC)."]}}